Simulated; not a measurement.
{"formula": "Mn2OF3", "space_group": "Pnma", "property": "effective masses", "method": {"name": "r²SCAN+U without spin–orbit coupling or phonons, as the bare bands' conductivity masses, averaged over each edge's carriers at 300 K", "program": "The DFT code and BoltzTraP2 26.3.1"}, "notes": ["A carrier's mass is the harmonic mean over directions.", "The distance to the next band is the least at one k-point, among the states within 0.1 eV of the edge.", "The moments are held in their order, which a real crystal may have lost at 300 K. Another order, even of nearly the same energy, can halve or double a heavy mass.", "Values are capped at 50 mₑ. A heavier mass is only rough, and the interpolation's noise can make it far too light.", "These masses can depend strongly on the U, and with the same U two codes differed by a quarter in one of our tests. Real carriers in such a crystal may hop as small polarons, which are left out.", "Coordinates of k are in the reciprocal axes of the conventional cell.", "The remaining notes are on the crystal's structure and ground state.", "In our tests on five chlorides and bromides, the gap in r²SCAN with a U was up to 1.5 eV too narrow. We have tested no fluoride, whose gap may be several eV too narrow.", "r²SCAN+U can choose the wrong magnetic order, or give one to a crystal that really has none."], "caution": "Some of these results are doubtful; see the notes after them.", "structure": {"cell": {"a": 10.299, "b": 6.07, "c": 5.033}, "sites": [["Mn", "4a", 0, 0, 0], ["Mn", "4c", 0.2347, 0.25, 0.4774], ["O", "4c", 0.4265, 0.25, 0.3424], ["F", "4c", 0.0874, 0.25, 0.7519], ["F", "8d", 0.1623, 0.0104, 0.2145]], "relaxed_in": "r²SCAN+U (U = 1.7 eV on Mn)", "starting_structure": "a calculated one from the Materials Project"}, "values": {"electron_mass_mₑ": 5.2, "electron_masses_by_direction_mₑ": {"along b": 1.8, "along c": "over 50", "along a": "over 50"}, "electron_density_of_states_mass_mₑ": 16, "effective_density_of_conduction_states_at_300_K_per_cm3": 1.6e+21, "conduction_bottom_at": "near k = (0.06, 0.43, 0.03)", "distance_to_the_next_conduction_band_of_its_spin_eV": 0.0, "hole_mass_mₑ": 7.4, "hole_masses_by_direction_mₑ": {"along b": 2.8, "along a": 29, "along c": "over 50"}, "hole_density_of_states_mass_mₑ": 7.9, "effective_density_of_valence_states_at_300_K_per_cm3": 5.6e+20, "valence_top_at": "zone-boundary point k = (0.5, 0, 0)", "distance_to_the_next_valence_band_of_its_spin_eV": 0.3}, "ground_state": {"method": "r²SCAN+U", "program": "dft", "energy_above_hull_meV_per_atom": 57, "magnetic_order": "antiferromagnetic"}, "notes_on_the_results": {"notes": ["Electrons, whose edge lies at a point near k = (0.06, 0.43, 0.03): 1.78 mₑ along b, 74 along c and over 200 along a, with a harmonic mean of 5.18. Their density-of-states mass, with all bands and valleys, is 15.9 mₑ. At the edge's own wavevector, the next band of its spin lies 0.06 eV higher. Among the states within 0.1 eV of the edge, that vertical distance falls to zero.", "Holes, whose edge lies at the zone-boundary point k = (0.5, 0, 0): 2.83 mₑ along b, 28.6 along a and 58 along c, with a harmonic mean of 7.39. Their density-of-states mass, with all bands and valleys, is 7.91 mₑ. At the edge's own wavevector, the next band of its spin lies 0.55 eV lower. Among the states within 0.1 eV of the edge, that vertical distance falls to about 0.30 eV.", "The gap of these bands, 1.30 eV, is well under HSE06's, 2.66, but HSE06 can overstate the gaps of such compounds, so either may be the nearer.", "The remaining notes are on the crystal's structure and ground state.", "Another structure of this formula, one from the Materials Project in space group Imma, lies 26 meV per atom below the crystal."], "on_the_method": {"known_error": "We have no test on magnets or on bands as narrow as its electrons' and holes', whose masses depend strongly on the functional and the U, and whose real carriers often hop as small polarons."}}, "run_times": {"this_property": ["r²SCAN+U single point with band energies, 7 runs (24 atoms, 120 k-points, spin-polarised): from 17 s (bands at 1 k-point) to 1.9 min (bands at 320 k-points) on 16 vCPUs, summing to 6.5 min.", "BoltzTraP2, band interpolation and Boltzmann transport (24 atoms, 8 bands, 814 irreducible k-points): 36 s on 4 vCPUs (AMD EPYC).", "Together these used 1.8 vCPU-hours."]}}